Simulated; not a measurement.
{"formula": "Lu3Ru", "space_group": "Pnma", "property": "Bader charges", "method": {"name": "r²SCAN, with Bader's analysis of the density", "program": "our DFT code", "known_error": "In our tests on over 100 crystals, our DFT code's and VASP's mean charges of an element differed by 0.01 e in the median, and by about 0.3 e at most, in perchlorates, where our DFT code's match a calculation with all the electrons."}, "notes": ["A Bader charge is not an oxidation state: in a salt it's usually smaller, and in an alloy it also counts how the atoms share the space.", "Our own script averages the atoms' charges, and gives any maximum of the density on a bond between two like atoms of a non-metal or metalloid to those atoms.", "Electrons between the atoms, as in an electride, count as an atom's unless the density has a maximum there."], "structure": {"cell": {"a": 7.172, "b": 8.832, "c": 6.124}, "sites": [["Lu", "4c", 0.0405, 0.25, 0.1261], ["Lu", "8d", 0.1766, 0.0624, 0.668], ["Ru", "4c", 0.3853, 0.25, 0.9655]], "relaxed_in": "r²SCAN", "starting_structure": "a calculated one from the Materials Project"}, "values": {"mean_charges_e": {"Lu": 0.97, "Ru": -2.91}, "mean_basin_volumes_Å3": {"Lu": 20.8, "Ru": 34.6}}, "ground_state": {"method": "r²SCAN", "program": "our DFT code", "energy_above_hull_meV_per_atom": 0, "magnetic_order": "none"}, "run_times": {"this_property": ["Our DFT code, r²SCAN single point with Bader charges (16 atoms, 240 k-points): 36 s on 16 vCPUs (AMD EPYC)."]}}